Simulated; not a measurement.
{"formula": "Pd3CuAl", "space_group": "Cmcm", "property": "electric field gradients and quadrupole couplings", "method": {"name": "r²SCAN", "program": "our DFT code", "known_error": "In our tests on 74 crystals, 83 quadrupole couplings of various elements lay typically 10% from the measured ones, and within 25% four times in five, though small ones can be far off."}, "notes": ["The gradients are for atoms at rest. Vzz is the tensor's principal value of largest size. A coupling is the size of eQVzz/h, for the isotope's tabulated quadrupole moment Q (Stone, IAEA, INDC(NDS)-0833, 2021). A site's number counts its element's sites in the structure's order."], "caution": "Some of these results are doubtful; see the notes after them.", "structure": {"cell": {"a": 4.102, "b": 16.448, "c": 4.099}, "sites": [["Pd", "4c", 0, 0.059, 0.25], ["Pd", "4c", 0, 0.2502, 0.25], ["Pd", "4c", 0, 0.4404, 0.25], ["Cu", "4c", 0, 0.8477, 0.25], ["Al", "4c", 0, 0.6508, 0.25]], "relaxed_in": "r²SCAN", "starting_structure": "a calculated one from the Alexandria database"}, "values": {"sites": {"Pd1": {"Vzz_1e21_V_per_m2": -2.72, "asymmetry": 0.28, "isotope": "105Pd", "quadrupole_coupling_size_MHz": 43.4, "highest_NQR_line_MHz": 12.8}, "Pd2": {"Vzz_1e21_V_per_m2": 2.4, "asymmetry": 0.05, "isotope": "105Pd", "quadrupole_coupling_size_MHz": 38.3, "highest_NQR_line_MHz": 11.5}, "Pd3": {"Vzz_1e21_V_per_m2": -3.15, "asymmetry": 0.06, "isotope": "105Pd", "quadrupole_coupling_size_MHz": 50.3, "highest_NQR_line_MHz": 15.1}, "Cu": {"Vzz_1e21_V_per_m2": -1.01, "asymmetry": 0.08, "Vzz_axis": "along b", "isotope": "63Cu", "quadrupole_coupling_size_MHz": 5.35, "highest_NQR_line_MHz": 2.68}, "Al": {"Vzz_1e21_V_per_m2": -0.26, "asymmetry": 0.17, "isotope": "27Al", "quadrupole_coupling_size_MHz": 0.905, "highest_NQR_line_MHz": 0.27}}}, "ground_state": {"method": "r²SCAN", "program": "our DFT code", "energy_above_hull_meV_per_atom": 3, "magnetic_order": "none"}, "notes_on_the_results": {"notes": ["By Löwdin's projections, Cu's d orbitals hold 9.76 electrons, and dxy + dx²−y² − (dxz + dyz)/2 − dz² is −0.02, with z along the axis of Vzz. These counts move charge from anions to cations, so they compare only between sites with like neighbours, and to about 0.03 electron. A positive imbalance makes Vzz more positive, but uneven p orbitals, which aren't counted, often outweigh it.", "The gradient at Pd1, Pd2 and Pd3 is what is left of large parts that cancel. In our repeats of gradients over 0.3 × 10²¹ V/m² that passed our other checks, our DFT code's and VASP's sizes differed by over a quarter at 3 of 36 sites of Pd and 12 of 55 of Pt.", "At Pd1, Pd2, Pd3 and Al, a coarser mesh of k-points may change the gradient by up to a quarter, or by 0.04 × 10²¹ V/m² where it is small."]}, "run_times": {"this_property": ["Our DFT code, r²SCAN single point with electric field gradients, 2 runs (10 atoms): 20 s (1,440 k-points) and 33 s (2,940 k-points) on 16 vCPUs (AMD EPYC).", "Our DFT code, r²SCAN single point (10 atoms, 630 k-points): 42 s on 4 vCPUs (AMD EPYC).", "Together these used 17 vCPU-minutes."]}}